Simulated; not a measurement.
{"formula": "MnSbSe4", "space_group": "C2/m", "property": "Bader charges", "method": {"name": "r²SCAN+rVV10, with Bader's analysis of the density", "program": "our DFT code", "known_error": "In our tests on over 100 crystals, our DFT code's and VASP's mean charges of an element differed by 0.01 e in the median, and by about 0.3 e at most, in perchlorates, where our DFT code's match a calculation with all the electrons."}, "notes": ["A Bader charge is not an oxidation state: in a salt it's usually smaller, and in an alloy it also counts how the atoms share the space.", "Our own script averages the atoms' charges, and gives any maximum of the density on a bond between two like atoms of a non-metal or metalloid to those atoms.", "Electrons between the atoms, as in an electride, count as an atom's unless the density has a maximum there.", "The values leave out spin–orbit coupling.", "The remaining notes are on the crystal's structure and ground state.", "Without a U, r²SCAN+rVV10 can turn an insulating sulfide or selenide with moments into a metal, as r²SCAN did GaV₄S₈ in our tests, though most such metals had no gap in HSE06 either.", "r²SCAN+rVV10 can give a metal moments that are too large, or that the real one lacks, and can choose the wrong order."], "caution": "The crystal's structure or ground state is in some doubt; see the notes after the results.", "structure": {"cell": {"a": 12.089, "b": 3.7, "c": 6.517, "beta": 99.99}, "sites": [["Mn", "2a", 0, 0, 0], ["Sb", "2d", 0, 0.5, 0.5], ["Se", "4i", 0.129, 0, 0.3413], ["Se", "4i", 0.3804, 0, 0.1043]], "relaxed_in": "r²SCAN+rVV10", "starting_structure": "a calculated one from the Alexandria database"}, "values": {"mean_charges_e": {"Mn": 1.14, "Sb": 1.13, "Se": -0.57}, "mean_basin_volumes_Å3": {"Mn": 10.5, "Sb": 19.1, "Se": 28.5}}, "ground_state": {"method": "r²SCAN+rVV10", "program": "our DFT code", "energy_above_hull_meV_per_atom": 39, "magnetic_order": "antiferromagnetic", "kind_of_order_is_decided_in_this_method": false}, "notes_on_the_results": {"notes": ["The remaining notes are on the crystal's structure and ground state.", "The magnetic order is undecided, since the lowest states are too close to rank with confidence."]}, "run_times": {"this_property": ["Our DFT code, r²SCAN+rVV10 single point with Bader charges (12 atoms, 320 k-points, spin-polarised): 52 s on 16 vCPUs (AMD EPYC)."]}}